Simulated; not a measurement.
{"formula": "Na3WO4Cl", "space_group": "P4/nmm", "property": "relaxed structure and ground state", "method": {"name": "revPBE", "program": "dft", "in_general": "The crystal is relaxed with density functional theory in a plane-wave PAW code, using revPBE, a GGA functional, with spin. DFT starts from a learned potential's guess (PET-MAD or PET-OMat) where that lies near the starting structure, and from the starting structure too where the guess goes far. A few collinear magnetic orders are tried wherever a moment survives, and the relaxation keeps the starting symmetry unless such an order lowers it. All this is at 0 K, for perfectly ordered crystals, without zero-point energy, spin–orbit coupling, a Hubbard U or long-range dispersion forces."}, "values": {"volume_Å3_per_atom": 18.42, "density_g_per_cm3": 3.53, "formation_energy_eV_per_atom": -2.034, "band_gap_eV": 4.69, "least_direct_gap_eV": 4.7, "magnetic_order": "none"}, "structure": {"origin_choice": 2, "cell": {"a": 7.753, "c": 5.516}, "sites": [["Na", "2c", 0.25, 0.25, 0.368], ["Na", "4d", 0, 0, 0], ["W", "2b", 0.75, 0.25, 0.5], ["O", "8i", 0.25, 0.5634, 0.3056], ["Cl", "2c", 0.25, 0.25, 0.8531]], "relaxed_in": "revPBE", "starting_structure": "a measured one from the Crystallography Open Database", "before_relaxation": {"space_group": "P4/nmm", "origin_choice": 2, "cell": {"a": 7.518, "c": 5.36}, "sites": [["Na", "2c", 0.25, 0.25, 0.3603], ["Na", "4d", 0, 0, 0], ["W", "2b", 0.75, 0.25, 0.5], ["O", "8i", 0.25, 0.5611, 0.3019], ["Cl", "2c", 0.25, 0.25, 0.8435]]}}, "measured": ["Measured at an unlisted temperature: a = 7.518 Å and c = 5.360 Å (Han et al., Journal of Solid State Chemistry, 2016; COD 1561544). The relaxed volume is 9.4% larger. In the measured cell, the relaxed fractional coordinates put every atom within 0.06 Å of its measured place."], "notes_on_the_results": {"notes": ["Relaxed Na₃WO₄Cl: space group P4/nmm, 18 atoms in the primitive cell, 18.42 Å³ per atom, 3.53 g/cm³", "Neighbours: Na1 has 4 O at 2.45 Å and 2 Cl at 2.68 and 2.84 Å [NaO₄Cl₂ octahedron, angles 82 to 98°]. Na2 has 4 O at 2.62 Å and 2 Cl at 2.86 Å [NaO₄Cl₂ octahedron, angles 79 to 101°]. W has 4 O at 1.80 Å [WO₄ tetrahedron]. O has 1 W at 1.80 Å and 3 Na (1 at 2.45 and 2 at 2.62 Å). Cl has 6 Na (1 at 2.68, 1 at 2.84 and 4 at 2.86 Å). The shortest Na–Na distance is 3.41 Å and Na–W 3.89 Å.", "Formation energy: −2.034 eV per atom, from bcc Na (space group Im-3m), bcc W (space group Im-3m), O₂ molecules and Cl₂ molecules.", "Magnetism: no moments survive from a start with parallel spins.", "Band gap (revPBE): 4.69 eV, indirect, from A to Γ. The least direct gap is 4.70 eV, at Γ."]}, "run_times": {"this_calculation": ["revPBE single point, 2 runs (18 atoms): 13 s (45 k-points, spin-polarised) and 17 s (175 k-points) on 4 vCPUs (Intel Xeon).", "revPBE relaxation (18 atoms, 45 k-points, 6 steps): 20 s on 4 vCPUs (Intel Xeon).", "revPBE single point with band energies, 2 runs (18 atoms, 36 k-points): 15 s (bands at 23 k-points) and 21 s (bands at 39 k-points) on 4 vCPUs (Intel Xeon).", "Together these used 5.7 vCPU-minutes."]}}